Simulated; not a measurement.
{"formula": "Li13Sn5", "space_group": "P-3m1", "property": "surface energy and work function", "of": {"face": "(1 0 -1 0)", "terminations": ["Li4Sn2, with Li4Sn2 at 1.35 Å beneath it as cut", "Li5Sn, with Li4Sn2 at 1.35 Å beneath it as cut"]}, "method": {"name": "r²SCAN on a slab", "program": "dft", "known_error": "In our r²SCAN tests, work functions were 0.2 eV too low on average and up to 0.7 (37 faces of 16 crystals), and five elements' mean surface energies within 21% of measurement; compounds' are untested."}, "notes": ["The surface stress is rough: in our test on one face of a metal, it went from 0.8 to 1.9 N/m with the mesh and the thickness.", "The cut breaks 32.6 Li–Sn (2.86 to 3.31 Å) and 20.0 Li–Li (2.81 to 3.28 Å) bonds per nm², for the two new faces together.", "The slab's two sides differ, so its energy and stress are their means, and any pair of numbers is in the order of the terminations.", "The slab is bare and stoichiometric. A learned potential (PET-OMat) chose its cut and starting positions, from which r²SCAN relaxed it, with its middle held. A reconstruction may have been missed, and no other thickness was tried.", "The values leave out spin–orbit coupling."], "structure": {"cell": {"a": 4.684, "c": 17.044}, "sites": [["Li", "1a", 0, 0, 0], ["Li", "2c", 0, 0, 0.1723], ["Li", "2c", 0, 0, 0.337], ["Li", "2d", "1/3", "2/3", 0.0534], ["Li", "2d", "1/3", "2/3", 0.2171], ["Li", "2d", "1/3", "2/3", 0.3891], ["Li", "2d", "1/3", "2/3", 0.5541], ["Sn", "1b", 0, 0, 0.5], ["Sn", "2d", "1/3", "2/3", 0.7226], ["Sn", "2d", "1/3", "2/3", 0.8913]], "relaxed_in": "r²SCAN", "starting_structure": "a measured one from the Crystallography Open Database", "slab": {"atoms": 54, "thickness_A": 12.2, "surface_cell": {"a": 4.68, "b": 17.04, "gamma": 90.0}}}, "values": {"mean_surface_energy_J_per_m2": 0.81, "work_function_eV": [3.45, 3.33], "mean_tensile_surface_stress_averaged_over_directions_N_per_m": -0.2, "outer_atoms_move_out_from_slab_middle_A": [{"Li": {"least": -0.41, "greatest": 0.1}, "Sn": -0.15}, {"Li": {"least": -0.3, "greatest": 0.04}, "Sn": -0.38}]}, "ground_state": {"method": "r²SCAN", "program": "dft", "energy_above_hull_meV_per_atom": 0, "magnetic_order": "none"}, "notes_on_the_results": {"notes": ["Another cut of this face gives 0.8 J/m², as the mean of its two sides.", "Another cut of this face gives 0.86 J/m²."]}, "run_times": {"this_property": ["The learned potential PET-OMat, first guess at the structure, which DFT may not use (18 atoms): 10 s on 4 vCPUs (AMD EPYC).", "The learned potential PET-OMat, screening and relaxations of candidate slabs, 4 runs: from 91 s (at most 112 atoms, 1 face) to 4.8 min (at most 112 atoms, 13 faces) on 16 vCPUs (AMD EPYC), summing to 12 min.", "r²SCAN relaxation in a fixed cell, 7 runs (cell with vacuum): from 10 s (18 atoms, 64 k-points, 4 steps) to 4.3 min (108 atoms, 12 k-points, 6 steps) on 16 vCPUs, summing to 8.9 min.", "r²SCAN single point, 12 runs: from 8 s (18 atoms, 144 k-points, cell with vacuum) to 2.3 min (54 atoms, 48 k-points, cell with vacuum) on 16 vCPUs, summing to 11 min.", "Together these used 8.6 vCPU-hours.", "These runs were for 7 cuts of its faces together."]}}